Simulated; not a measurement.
{"formula": "TaPdAu", "space_group": "Imm2", "property": "orbital make-up of the electronic states", "method": {"name": "r²SCAN, with Löwdin's projections of the states", "program": "our DFT code", "known_error": "In our tests on 61 crystals, our DFT code and VASP agreed within 0.05 eV on a centre and 1 point on a share nine times in ten, but another choice of orbitals often changes a share by 10 to 60% of itself, and typically moves a centre by 0.1 eV, or by 0.3 for an early metal's d and 0.7 for a metal's p."}, "notes": ["Our DFT code projects the states on free atoms' orbitals, made orthogonal by Löwdin's method, and our own script averages over energy, so counts and shares are approximate.", "A shell's centre is the mean energy of the middle 80% of its filled states, over all its element's atoms, and its marks are the means around their 10% and 90% points. Its count includes its share of the bonds, so a formally empty shell has one too.", "Energies are from the Fermi level, and states are counted down to −12 eV, or −17 for Ta 5d. A shell may have gaps between its marks, so its centre is a mean and needn't be a level. Weight in a distant band can pull a mark far out, and the centre too.", "Densities of states are of both spins, and are converged to about 5%, except beside narrow peaks and in dips. Those at the Fermi level are averaged over about 0.1 eV, so beside a steep edge they take in its tail.", "The rest of the states lies in shells that aren't named, such as most elements' outer s, or in no orbital, as between the atoms. Most metals' empty p shells aren't projected on, so their neighbours' counts and shares take in part of that weight.", "These states are calculated without spin–orbit coupling, which would split Au 5d and Ta 5d."], "structure": {"cell": {"a": 2.906, "b": 3.963, "c": 8.473}, "sites": [["Ta", "2a", 0, 0, 0], ["Pd", "2a", 0, 0, 0.3367], ["Au", "2a", 0, 0, 0.6678]], "relaxed_in": "r²SCAN", "starting_structure": "a calculated one from the Alexandria database"}, "values": {"filled_shells": {"Ta 5d": {"electrons_per_atom": 4.0, "centre_eV": -2.83, "lower_mark_eV": -6.5, "upper_mark_eV": -0.5}, "Pd 4d": {"electrons_per_atom": 9.2, "centre_eV": -3.64, "lower_mark_eV": -6.0, "upper_mark_eV": -2.1}, "Au 5d": {"electrons_per_atom": 9.5, "centre_eV": -5.6, "lower_mark_eV": -6.9, "upper_mark_eV": -3.1}}, "states_at_the_fermi_level_per_eV_per_atom": 0.42, "mean_states_per_eV_per_atom_in_ranges_from_the_fermi_level": {"−1.5 to 0 eV": 0.54, "−0.3 to 0 eV": 0.44, "0 to 0.3 eV": 0.42, "0 to 1.5 eV": 0.6}, "shares_at_the_fermi_level_percent": {"Ta 5d": 58, "Pd 4d": 17, "Au 5d": 6, "the rest": 19}, "states_at_the_fermi_level_per_eV_per_atom_of_its_element": {"Ta 5d": 0.74, "Pd 4d": 0.21, "Au 5d": 0.075}}, "ground_state": {"method": "r²SCAN", "program": "our DFT code", "energy_above_hull_meV_per_atom": 0, "magnetic_order": "none"}, "notes_on_the_results": {"notes": ["Within 1.5 eV of the Fermi level the density of states, per eV and atom and averaged over about 0.1 eV, is highest (1.23) at +1.40 eV. Within 1.5 eV of the Fermi level it is lowest (0.31) at +0.80 eV."]}, "run_times": {"this_property": ["Our DFT code, r²SCAN single point with density of states (3 atoms, 13×13×13 k-mesh, 24×24×24 k-mesh for the density of states): 29 s on 16 vCPUs (AMD EPYC)."]}}